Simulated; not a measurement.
{"formula": "Pb3TeO4I2", "space_group": "Amm2", "property": "effective masses", "method": {"name": "r²SCAN without spin–orbit coupling or phonons, as the bare bands' conductivity masses, averaged over each edge's carriers at 300 K", "program": "The DFT code and BoltzTraP2 26.3.1", "known_error": "Without spin–orbit coupling, masses in compounds of Tl, Pb, Bi, Po or At can be far off, and in our tests on two lead chalcogenides were about four times the measured ones or more."}, "notes": ["A carrier's mass is the harmonic mean over directions.", "The distance to the next band is the least at one k-point, among the states within 0.1 eV of the edge.", "Spin–orbit coupling on its heavy atoms can change the masses markedly.", "Coordinates of k are in the reciprocal axes of the conventional cell.", "The remaining notes are on the crystal's structure and ground state.", "The gap in r²SCAN is typically 20 to 30% too narrow, by our tests.", "With spin–orbit coupling a gap in r²SCAN is usually too narrow, so it needn't be nearer the real one than the gap without."], "values": {"electron_mass_mₑ": 0.44, "electron_masses_by_direction_mₑ": {"along a": 0.28, "along b": 0.4, "along c": 1.3}, "electron_density_of_states_mass_mₑ": 0.51, "effective_density_of_conduction_states_at_300_K_per_cm3": 9.1e+18, "conduction_bottom_at": "Γ", "distance_to_the_next_conduction_band_eV": 0.22, "hole_mass_mₑ": 1.2, "hole_masses_by_direction_mₑ": {"along b": 0.86, "along a": 1.0, "along c": 2.7}, "hole_density_of_states_mass_mₑ": 4.4, "effective_density_of_valence_states_at_300_K_per_cm3": 2.3e+20, "valence_top_at": "near k = (0, 0.32, 1)", "distance_to_the_next_valence_band_eV": 0.1}, "structure": {"cell": {"a": 5.73, "b": 5.75, "c": 13.813}, "sites": [["Pb", "2a", 0, 0, 0], ["Pb", "2a", 0, 0, 0.3099], ["Pb", "2b", 0.5, 0, 0.5025], ["Te", "2b", 0.5, 0, 0.8463], ["I", "2a", 0, 0, 0.6542], ["I", "2b", 0.5, 0, 0.1651], ["O", "8f", 0.2712, 0.2274, 0.9036]], "relaxed_in": "r²SCAN", "starting_structure": "a calculated one, made by putting other elements into a structure from the Materials Project or the Crystallography Open Database and relaxing it with the learned potential PET-OMat"}, "ground_state": {"method": "r²SCAN", "program": "dft", "energy_above_hull_meV_per_atom": 0, "magnetic_order": "none"}, "run_times": {"this_property": ["r²SCAN single point with band energies (10 atoms, 36 k-points, bands at 50 k-points): 25 s on 4 vCPUs (Intel Xeon).", "r²SCAN single point with band energies, 5 runs (10 atoms, 36 k-points): from 11 s (bands at 261 k-points) to 20 s (bands at 320 k-points) on 16 vCPUs (AMD EPYC), summing to 79 s.", "BoltzTraP2, band interpolation and Boltzmann transport (10 atoms, 6 bands, 818 irreducible k-points): 30 s on 4 vCPUs (AMD EPYC).", "Together these used 25 vCPU-minutes."]}}